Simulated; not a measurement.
{"formula": "Ba2Ge2Te5", "space_group": "Pna2_1", "property": "point defect", "of": {"defect": "N on Te's site", "site": ["Te", "4a", 0.0551, 0.6774, 0.9483]}, "method": {"name": "HSE06 supercell at one k-point, with the atoms held where r²SCAN+rVV10 left them after a search in PBEsol, and corrected for its size", "program": "VASP 6.6.1, with our DFT code for the band gap and the permittivities, and pydefect 0.10.1 for the correction"}, "notes": ["Charges from +1 to −1 were calculated, in a supercell of 72 atoms whose images lie 13.6 Å apart. There, at one mean-value k-point, away from Γ, VASP relaxed eleven defect structures with PBEsol, and then, with r²SCAN+rVV10, the best at each charge that the defect held. A relaxation stops, often at its first step in the second functional, once it is predicted to gain under 4 meV more in the first or 8 meV in the second, and that gain is counted. One that runs out of steps may have up to 50 meV left. The size correction (after Kumagai and Oba) uses a static permittivity of 13.5 to 14.6 by axis. Of three sites it is on the one that is lowest at a charge of −1, by 0.94 and 0.96 eV in PBEsol. Its other charges were started only there, and on another site its levels may differ. Of the five sites that Te has, only three were calculated.", "Only the nearest neighbours are listed, so longer bonds may be left out.", "The remaining notes are on the crystal's structure and ground state.", "Without spin–orbit coupling, a narrow gap in r²SCAN+rVV10 of a compound of Sb, Te, Hg or Tl can be too wide as well as too narrow."], "caution": "Some of these results are doubtful; see the notes after them.", "values": {"host_band_gap_eV": 1.35, "stable_charges": [0, -1], "transition_levels": [{"charges": "0/-1", "above_valence_band_eV": null, "below_conduction_band_eV": null}]}, "structure": {"cell": {"a": 13.426, "b": 9.211, "c": 9.993}, "sites": [["Ba", "4a", 0.1658, 0.1044, 0], ["Ba", "4a", 0.181, 0.0613, 0.4829], ["Ge", "4a", 0.0223, 0.3213, 0.6901], ["Ge", "4a", 0.0634, 0.5246, 0.3563], ["Te", "4a", 0.0044, 0.9545, 0.2382], ["Te", "4a", 0.0551, 0.6774, 0.9483], ["Te", "4a", 0.0811, 0.7013, 0.5549], ["Te", "4a", 0.2116, 0.3766, 0.2624], ["Te", "4a", 0.2151, 0.3441, 0.7178]], "relaxed_in": "r²SCAN+rVV10", "starting_structure": "a calculated one from the Materials Project"}, "ground_state": {"method": "r²SCAN+rVV10", "program": "our DFT code", "energy_above_hull_meV_per_atom": 0, "magnetic_order": "none"}, "notes_on_the_results": {"notes": ["VASP then ran HSE06 on three of the defect's structures and on the perfect cell, with the atoms held. Those are the states that were stable in r²SCAN or might become so, and the hybrid hasn't tested any other charge. The valence-band top is the perfect cell's highest level, moved by r²SCAN's step from its k-point to the true top, and the gap of 1.3 eV is HSE06's by our DFT code. These values leave out spin–orbit coupling, which narrows the ground state's gap by 0.04 eV.", "A carrier is widely spread in the hybrid. In so small a cell its exchange with itself and the size correction then make its level too deep, so that isn't settled. In our tests such acceptors came out 0.15 to 0.35 eV deeper than measured.", "As the Fermi level rises through the gap, the defect's charge goes from 0 to −1. (0/−1) isn't settled, and came out 0.18 eV above the valence-band top and 1.17 eV below the conduction-band bottom. No positive state was found to be stable in the gap (though the crossing (+1/0) lies only 0.05 eV inside the valence band).", "Counting from the valence-band top, the study from r²SCAN+rVV10's energies, in the same gap, has (0/−1) at 0.09 eV.", "At a charge of −1, it has 2 Ge at 1.86 Å, where Te had 2 Ge at 2.62 Å, and lies 0.8 Å off the site, and one Ba atom has moved 1.0 Å towards the defect's site. At a charge of 0, with one unpaired electron, it has 2 Ge at 1.83 Å, where Te had 2 Ge at 2.62 Å, and lies 1.0 Å off the site.", "At a charge of 0 a carrier has a wide orbital, which in so small a cell gains up to 0.05 eV too much by exchange with itself, so it may be bound that much less."], "on_the_method": {"known_error": "Only two deep acceptors' levels were checked, which were 0.06 and 0.13 eV deeper than measured."}}, "run_times": {"this_property": ["Our DFT code, r²SCAN single point (36 atoms, 8 k-points): 46 s on 4 vCPUs (AMD EPYC).", "Our DFT code, r²SCAN single point (36 atoms, 36 k-points): 34 s on 16 vCPUs (AMD EPYC).", "Our DFT code, r²SCAN single point with band energies, 4 runs (36 atoms, 8 k-points): from 39 s (bands at 14 k-points) to 1.8 min (bands at 53 k-points) on 16 vCPUs (AMD EPYC), summing to 4.3 min.", "Our DFT code, HSE06 single point with band energies (36 atoms, 4 k-points, bands at 3 k-points): 6.3 min on 32 vCPUs (Intel Xeon).", "Our DFT code, r²SCAN single point with band energies (36 atoms, 24 k-points, bands at 4 k-points): 44 s on 16 vCPUs (Intel Xeon).", "Our DFT code, r²SCAN DFPT Γ-point phonons, permittivity and Born charges with their ground state (36 atoms, 24 k-points, further k-points of its own for the field's response): 23 min on 16 vCPUs (Intel Xeon).", "pydefect, finite-size charge corrections, 12 runs: 2 to 4 s each on 4 vCPUs, summing to 34 s.", "Its runs, timed or not, include those on the perfect crystal, and the semilocal search for the defect's structures."]}}